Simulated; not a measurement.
{"formula": "TiCl4", "space_group": "P2_1/c", "property": "spin–orbit splittings at the band edges", "method": {"name": "r²SCAN with spin–orbit coupling", "program": "dft", "known_error": "In our tests on 11 semiconductors with no atom heavier than tellurium, r²SCAN's split-off energies were typically 5% under the measured ones (in Carrier and Wei, arXiv:cond-mat/0403409), while its gaps are usually too narrow, and its spin splittings have had only one test against measurement (Sakano et al., arXiv:1205.3005)."}, "notes": ["The bands, and so the gap, were made self-consistent with spin–orbit coupling, with no atom moved.", "The crystal has an inversion, which with time reversal keeps every level twofold, so no band's spins are split.", "Coordinates of k are in the reciprocal axes of the conventional cell.", "The remaining notes are on the crystal's structure and ground state.", "A real form can lie above another if it is made at high pressure or temperature. DFT can also misrank two forms, as r²SCAN puts rutile above anatase, and hcp Co above bcc.", "In a crystal of molecules, the gap in r²SCAN+rVV10 was typically 35 to 45% narrower than by G₀W₀ in our tests."], "caution": "The crystal's structure or ground state is in some doubt; see the notes after the results.", "values": {"r²SCAN_gap_without_the_coupling_eV": 3.62, "r²SCAN_gap_with_the_coupling_eV": 3.61, "valence_top_at": "near k = (0.38, 0, 0.25)", "conduction_bottom_at": "near k = (0.04, 0.46, −0.25)", "valence_spin_splitting_meV": 0, "valence_spin_splitting_coefficient_α_eV_Å": 0, "conduction_spin_splitting_meV": 0, "conduction_spin_splitting_coefficient_α_eV_Å": 0}, "structure": {"cell": {"a": 9.558, "b": 6.406, "c": 9.577, "beta": 102.05}, "sites": [["Ti", "4e", 0.25, 0.0786, 0.3698], ["Cl", "4e", 0.0676, 0.0767, 0.1911], ["Cl", "4e", 0.1916, 0.581, 0.0495], ["Cl", "4e", 0.311, 0.1009, 0.9274], ["Cl", "4e", 0.427, 0.5832, 0.8065]], "relaxed_in": "r²SCAN+rVV10", "starting_structure": "a measured one from the Crystallography Open Database"}, "ground_state": {"method": "r²SCAN+rVV10", "program": "dft", "energy_above_hull_meV_per_atom": 12, "magnetic_order": "none"}, "notes_on_the_results": {"notes": ["Without the coupling, neither edge is a threefold level that lies clear of the other bands, so no split-off energy is given.", "The remaining notes are on the crystal's structure and ground state.", "The crystal lies 12 meV per atom above another structure of this formula, one built by analogy with a form of TiI₄, in space group C2/c."]}, "run_times": {"this_property": ["r²SCAN single point (20 atoms, 18 k-points): 11 s on 4 vCPUs (AMD EPYC).", "r²SCAN single point (20 atoms, 72 k-points): 6 s on 16 vCPUs (AMD EPYC).", "r²SCAN single point with band energies, 3 runs (20 atoms, 18 k-points): from 5 s (bands at 20 k-points) to 16 s (bands at 63 k-points) on 16 vCPUs (AMD EPYC), summing to 37 s.", "r²SCAN single point with band energies (20 atoms, 18 k-points, bands at 5 k-points): 14 s on 4 vCPUs (AMD EPYC).", "r²SCAN+SOC single point with band energies (20 atoms, 18 k-points, with a search for the band edges over many further k-points): 25 s on 16 vCPUs (AMD EPYC).", "Together these used 20 vCPU-minutes."]}}